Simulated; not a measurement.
{"formula": "YNpCl6", "space_group": "C2", "property": "orbital make-up of the electronic states", "method": {"name": "r²SCAN+rVV10, with Löwdin's projections of the states", "program": "our DFT code", "known_error": "In our tests on 61 crystals, our DFT code and VASP agreed within 0.05 eV on a centre and 1 point on a share nine times in ten, but another choice of orbitals often changes a share by 10 to 60% of itself, and typically moves a centre by 0.1 eV, or by 0.3 for an early metal's d and 0.7 for a metal's p."}, "notes": ["Our DFT code projects the states on free atoms' orbitals, made orthogonal by Löwdin's method, and our own script averages over energy, so counts and shares are approximate.", "A shell's centre is the mean energy of the middle 80% of its filled states, over all its element's atoms, and its marks are the means around their 10% and 90% points. Its count includes its share of the bonds, so a formally empty shell has one too.", "In reality the 5f states of Np are much changed by spin–orbit coupling and by correlation, which are left out, so their figures are only a rough guide.", "The shares of the highest filled and the lowest empty state are means over any states that are degenerate with them. Those within 0.3 eV can differ, since a flatter band nearby can outweigh that state.", "The rest of the states lies in shells that aren't named, such as most elements' outer s, or in no orbital, as between the atoms. Most metals' empty p shells aren't projected on, so their neighbours' counts and shares take in part of that weight.", "The d shells of Y and Np are wide enough to take in part of the neighbours' states, so their weight in the filled states can be too high.", "The remaining notes are on the crystal's structure and ground state.", "A partly filled 5f shell has several states in r²SCAN, and a calculation can end in one that is up to 0.1 eV per atom above the lowest, with another gap and another ranking of the magnetic orders.", "The ground state's moments on neptunium are the spins alone, without the orbital moments that spin–orbit coupling brings. The real moments on neptunium, and their order, may be quite different, or they may vanish.", "r²SCAN puts the filled 5f levels of neptunium too high and the empty ones too low, so the real gap may be much wider than r²SCAN's, as it was by 1.5 to 2 eV in our tests of three dioxides.", "With spin–orbit coupling a gap in r²SCAN+rVV10 is usually too narrow, so it needn't be nearer the real one than the gap without.", "r²SCAN+rVV10 can choose the wrong magnetic order, or give one to a crystal that really has none."], "caution": "The crystal's structure or ground state is in some doubt; see the notes after the results.", "structure": {"cell": {"a": 6.962, "b": 12.316, "c": 6.273, "beta": 111.9}, "sites": [["Y", "2a", 0, 0, 0], ["Np", "2a", 0, 0.3282, 0], ["Cl", "4c", 0.2222, 0.1583, 0.2589], ["Cl", "4c", 0.2381, 0.9901, 0.7572], ["Cl", "4c", 0.2488, 0.3477, 0.7476]], "relaxed_in": "r²SCAN+rVV10", "starting_structure": "a calculated one from the Open Quantum Materials Database"}, "values": {"filled_shells": {"Y 4d": {"electrons_per_atom": 1.6, "centre_eV": null, "lower_mark_eV": null, "upper_mark_eV": -3.5}, "Np 6d": {"electrons_per_atom": 1.6, "centre_eV": null, "lower_mark_eV": null, "upper_mark_eV": -3.5}, "Np 5f": {"electrons_per_atom": 4.2, "centre_eV": -0.22, "lower_mark_eV": -1.9, "upper_mark_eV": 0.0}, "Cl 3p": {"electrons_per_atom": 5.4, "centre_eV": -3.77, "lower_mark_eV": -4.8, "upper_mark_eV": -3.0}}, "shares_within_0.3_eV_of_the_valence_band_top_percent": {"Np 5f": 94, "Cl 3p": 5, "Y 4d": 1, "the rest": 1}, "shares_within_0.3_eV_of_the_conduction_band_bottom_percent": {"Np 5f": 91, "Y 4d": 3, "Cl 3p": 3, "Np 6d": 1, "the rest": 2}, "shares_of_the_highest_filled_state_percent": {"Np 5f": 90, "Cl 3p": 9, "the rest": 1}, "shares_of_the_lowest_empty_state_percent": {"Np 5f": 91, "Y 4d": 6, "Cl 3p": 2, "the rest": 1}, "other_spins_edge_below_the_valence_band_top_eV": 2.67, "other_spins_edge_above_the_conduction_band_bottom_eV": 0.66, "top_and_bottom_have_opposite_spins": false}, "ground_state": {"method": "r²SCAN+rVV10", "program": "our DFT code", "energy_above_hull_meV_per_atom": 88, "magnetic_order": "ferromagnetic", "kind_of_order_is_decided_in_this_method": false}, "notes_on_the_results": {"notes": ["Part of Y 4d lies far down, among the s bands, which pull its lower mark down to −15.8 eV, and can pull its centre too, which comes out at −5.52 eV, so neither is given as a value.", "Part of Np 6d lies far down, among the s bands, which pull its lower mark down to −16.0 eV, and can pull its centre too, which comes out at −6.30 eV, so neither is given as a value.", "Energies are from the valence-band top, and states are counted down to −12 eV, or −17 for Y 4d, Np 6d and Cl 3p. A shell may have gaps between its marks, so its centre is a mean and needn't be a level. Weight in a distant band can pull a mark far out, and the centre too.", "The remaining notes are on the crystal's structure and ground state.", "The magnetic order is undecided, since the lowest states are too close to rank with confidence."]}, "run_times": {"this_property": ["Our DFT code, r²SCAN+rVV10 single point with density of states (8 atoms, 5×5×5 k-mesh, 10×10×10 k-mesh for the density of states, spin-polarised): 2.3 min on 16 vCPUs (AMD EPYC)."]}}